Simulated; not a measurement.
{"formula": "BaYGa", "space_group": "P4/nmm", "property": "electric field gradients and quadrupole couplings", "method": {"name": "r²SCAN", "program": "dft", "known_error": "In our tests on 74 crystals, 83 quadrupole couplings of various elements lay typically 10% from the measured ones, and within 25% four times in five, though small ones can be far off."}, "notes": ["The gradients are for atoms at rest. Vzz is the tensor's principal value of largest size. A coupling is the size of eQVzz/h, for the isotope's tabulated quadrupole moment Q (Stone, IAEA, INDC(NDS)-0833, 2021)."], "caution": "Some of these results are doubtful; see the notes after them.", "structure": {"origin_choice": 2, "cell": {"a": 5.209, "c": 7.674}, "sites": [["Ba", "2c", 0.25, 0.25, 0.3756], ["Y", "2a", 0.75, 0.25, 0], ["Ga", "2c", 0.25, 0.25, 0.8076]], "relaxed_in": "r²SCAN", "starting_structure": "a guess, made by putting other elements into a known structure and scaling its cell"}, "values": {"sites": {"Ba": {"Vzz_1e21_V_per_m2": -1.73, "asymmetry": 0.0, "isotope": "137Ba", "quadrupole_coupling_size_MHz": 9.86, "highest_NQR_line_MHz": 4.93}, "Y": {"Vzz_1e21_V_per_m2": 4.07, "asymmetry": 0.0}, "Ga": {"Vzz_1e21_V_per_m2": 4.97, "asymmetry": 0.0, "Vzz_axis": "along c (towards a neighbouring Ba)", "isotope": "69Ga", "quadrupole_coupling_size_MHz": 20.6, "highest_NQR_line_MHz": 10.3}}}, "ground_state": {"method": "r²SCAN", "program": "dft", "energy_above_hull_meV_per_atom": 51, "magnetic_order": "none"}, "notes_on_the_results": {"notes": ["By Löwdin's projections, Ga's p orbital along the axis of Vzz holds 0.85 electrons, and the two across it 0.97 each on average. These counts move charge from anions to cations, so they compare only between sites with like neighbours, and to about 0.03 electron. In our tests an imbalance of under 0.2 electron followed the gradient poorly.", "At Ba and Y, a coarser mesh of k-points may change the gradient by up to a quarter, or by 0.04 × 10²¹ V/m² where it is small."]}, "run_times": {"this_property": ["r²SCAN single point with electric field gradients (6 atoms, 1,936 k-points): 10 s on 16 vCPUs (AMD EPYC).", "r²SCAN single point with electric field gradients (6 atoms, 864 k-points): 18 s on 4 vCPUs (AMD EPYC).", "r²SCAN single point (6 atoms, 490 k-points): 16 s on 4 vCPUs (AMD EPYC).", "Together these used 4.9 vCPU-minutes."]}}